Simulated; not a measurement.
{"formula": "Sr3Ca3Au4", "space_group": "Amm2", "property": "surface energy and work function", "of": {"face": "(0 0 1)", "terminations": ["Sr, with Sr2Au2 at 1.88 Å beneath it as cut", "Au, with 2 Ca at 1.26 Å beneath it as cut"]}, "method": {"name": "r²SCAN on a slab", "program": "dft", "known_error": "In our r²SCAN tests, work functions were 0.2 eV too low on average and up to 0.7 (37 faces of 16 crystals), and five elements' mean surface energies within 21% of measurement; compounds' are untested."}, "notes": ["The surface stress is rough: in our test on one face of a metal, it went from 0.8 to 1.9 N/m with the mesh and the thickness.", "The cut isn't flat, but goes round some atoms.", "The cut breaks 15.6 Sr–Ca (3.78 to 3.82 Å), 11.7 Sr–Au (3.26 to 3.35 Å), 3.9 Ca–Au (3.30 Å) and 1.9 Au–Au (3.21 Å) bonds per nm², for the two new faces together.", "The slab's two sides differ, so its energy and stress are their means, and any pair of numbers is in the order of the terminations.", "The slab is bare and stoichiometric. A learned potential (PET-OMat) chose its cut and starting positions, from which r²SCAN relaxed it, with its middle held. A reconstruction may have been missed, and no other thickness was tried.", "The values leave out spin–orbit coupling."], "structure": {"cell": {"a": 4.45, "b": 11.527, "c": 11.587}, "sites": [["Sr", "2a", 0, 0, 0], ["Sr", "4d", 0, 0.1635, 0.3409], ["Ca", "2a", 0, 0, 0.6755], ["Ca", "4e", 0.5, 0.2467, 0.5915], ["Au", "2b", 0.5, 0, 0.2054], ["Au", "2b", 0.5, 0, 0.4827], ["Au", "4e", 0.5, 0.1292, 0.835]], "relaxed_in": "r²SCAN", "starting_structure": "a calculated one from the Alexandria database", "slab": {"atoms": 30, "thickness_A": 17.4, "surface_cell": {"a": 4.45, "b": 11.53, "gamma": 90.0}}}, "values": {"mean_surface_energy_J_per_m2": 0.64, "work_function_eV": [2.63, 3.02], "mean_tensile_surface_stress_averaged_over_directions_N_per_m": 0.7, "outer_atoms_move_out_from_slab_middle_A": [{"Sr": -0.13}, {"Au": -0.39}]}, "ground_state": {"method": "r²SCAN", "program": "dft", "energy_above_hull_meV_per_atom": 23, "magnetic_order": "none"}, "notes_on_the_results": {"notes": ["Another cut of this face gives 0.66 J/m², as the mean of its two sides."]}, "run_times": {"this_property": ["The learned potential PET-OMat, first guess at the structure, which DFT may not use (10 atoms): 8 s on 4 vCPUs (AMD EPYC).", "The learned potential PET-OMat, screening and relaxations of candidate slabs, 3 runs (at most 112 atoms): from 52 s (1 face) to 2.7 min (13 faces) on 16 vCPUs, summing to 4.5 min.", "r²SCAN relaxation in a fixed cell, 6 runs (cell with vacuum): from 66 s (20 atoms, 45 k-points, 4 steps) to 3.2 min (40 atoms, 27 k-points, 5 steps) on 16 vCPUs (Intel Xeon), summing to 12 min.", "r²SCAN single point, 10 runs: from 24 s (10 atoms, 728 k-points) to 3.6 min (40 atoms, 52 k-points, cell with vacuum) on 16 vCPUs, summing to 20 min.", "Together these used 9.9 vCPU-hours.", "These runs were for 6 cuts of its faces together."]}}